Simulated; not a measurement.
{"fragment": "Ni(CH2CHCH2)Cp", "formula": "NiC8H10", "covered_by": "Ni*, 9 in the cell, or 7.8 a nm²", "abbreviations": {"Cp": "cyclopentadienyl, C5H5"}, "face": "NiSi(111)", "about": "Part of a network of reactions for the thermal atomic layer deposition of NiSi on itself. The slab was cut from the crystal at rev-vdW-DF2's lattice (a = 5.156, b = 3.364, c = 5.600 Å), and is 8.2 Å thick, with its lowest 57% of atoms held and Ni and Si outermost. In rev-vdW-DF2 it had the lowest surface energy, by only 1 to 3%, of 39 endings of 9 low-index faces that aren't polar, each in its smallest cell, at chemical potentials midway between those of the film's equilibria with its two neighbouring solids. In rev-vdW-DF2's tests of this slab with Cl, CO and an adatom, a finer k-mesh than the energies' moved an energy of adsorption by up to 0.01 eV (0.8%), a wider cell (where the site was the same) by 0.009 eV (0.7%), and more held layers by 0.03 eV (2.3%), where the percentages are of those energies' mean size.", "method": "Plane-wave PAW DFT in our DFT code. rev-vdW-DF2 made the structures and vibrations, from starts that learned potentials proposed, and r²SCAN+rVV10, optB88-vdW and RPBE are single points on those structures. optB88-vdW is close kin to rev-vdW-DF2, so their agreement shows little. RPBE has no dispersion, so it binds large fragments too weakly, to the slab and to each other. A star marks what is adsorbed. Energies are electronic, with no zero-point energy unless they say so. PET-MAD ran with D3 dispersion. The slab is Ni42Si48, with its lowest 51 atoms held, in a cell of 1.16 nm² by 25 Å, with a dipole correction. Its k-mesh is 2×2 shifted for structures and 3×3 shifted for energies, which are extrapolated from a Gaussian smearing of 0.2 eV. Each energy had a search for lower electronic states. rev-vdW-DF2's also tested for a magnet, and the other methods have spin only where it found one. But r²SCAN+rVV10, which favours magnets, was tried with spin on this layer in any case. In a bond or a structure the slab's atoms are marked (s) and the layer's (l), and z is from the slab's highest atom under the layer alone. Atoms count as bonded within 1.22 times the sum of their covalent radii plus 0.1 Å, and hollows of different stacking aren't told apart. Wavenumbers are with the slab held still, so by the reduced mass the stretch of a bond to one of its atoms is too low, by up to about half where that atom is much the lighter. The layer is held still too, so the stretch of a heavy atom's bond to one of its light atoms can be several times too low. The layer serves as the surface. Its atoms stay near their places in the lowest arrangement found in which all touch the slab, and none of the slab's moves by over about 1.8 Å. Each energy is taken against that layer alone. Whatever the equation names is added to the whole layer. Whether such a layer would form, or last at a process's temperature, isn't tested here.", "the_layer_alone_in_rev-vdW-DF2": {"copies_by_their_bonds": {"Ni to 1 Ni and 3 Si": 6, "Ni to 2 Ni and 3 Si": 3}, "contacts_of_bonding_length_between_copies": {"Ni–Ni": 9}}, "known_errors": ["Against 9 binding energies of H, O and small molecules on Ru, Rh and Ir, derived from measurements, the mean absolute error was 0.33 eV (29% of the mean size) in rev-vdW-DF2, 0.49 (43%) in r²SCAN+rVV10, 0.33 (29%) in optB88-vdW and 0.29 (25%) in RPBE. In rev-vdW-DF2, all of them were too strong. RPBE's error is mostly that of NH₃ and two alkanes, which it binds too weakly or not at all. In rev-vdW-DF2, 7 differences between them of over 0.2 eV (0.61 on average) were 25% off, and 100% had the right sign. So rev-vdW-DF2 missed our pass mark (0.2 eV and 25%, with differences under 50% off and 85% right in sign). Trends between faces are barely tested. No measured case had a halogen, a precursor or a large ligand, or was on Mo or a compound.", "In all 26 whole reactions that were checked against tabulated enthalpies (of metal halides, carbonyls and RuO₄), all four methods put the way from the gaseous precursor to the film too far uphill, by a mean 1.6 to 1.9 eV a molecule (47% to 57% of the mean size). Their spread doesn't show this error, and how it's shared among the steps is unknown.", "That check is of clean faces. Among spectators only two values were checked, water's binding among O on Ru and CO's barrier to burning among O on Rh (with 0.44 of a layer, against the measured 0.5), and the mean absolute error was 0.18 eV (20% of the mean size) in rev-vdW-DF2, 0.33 (37%) in r²SCAN+rVV10, 0.18 (21%) in optB88-vdW and 0.27 (30%) in RPBE. These are too few for a pass.", "A lower arrangement may exist. A fragment that is no step's reactant has seldom had such a start.", "Of 161 random states and tops on covered faces, a search twice as long from another seed found one lower by over 0.1 eV for 29 (18%), by 1.12 eV at most, and only a higher one for 25. It found one for 1 of the 2 that had none.", "In 14 random cases with no spin in the narrower cells, VASP's r²SCAN+rVV10 gave the saddles' heights over their two ends within 0.008 eV of this program's on average (1.0% of their mean size), and 0.04 eV at worst."], "search": "The learned potential PET-MAD relaxed 112 starts, and then 96 changes to the lowest. The starts brought the free molecule down onto the layer, and as that could bond its centre to the surface, 24 more were docked. Another learned potential relaxed the lowest again, with more starts. DFT relaxed 7 of the proposed structures. The given state is from one that was taken from the path of a step.", "reaction": "Ni(CH2CHCH2)Cp(g) → Ni(CH2CHCH2)(Cp)*", "its_energy_eV": {"covered": {"rev-vdW-DF2": -3.68, "r²SCAN+rVV10": -4.28, "optB88-vdW": -3.54, "RPBE": -1.53, "range": "2.75 eV, 84% of their mean size (0.74 eV without RPBE)", "signs": "agree"}, "clean": {"rev-vdW-DF2": -1.93, "r²SCAN+rVV10": -2.15, "optB88-vdW": -2.04, "RPBE": -0.57}}, "rise_from_the_clean_face_eV": {"rev-vdW-DF2": -1.75, "r²SCAN+rVV10": -2.13, "optB88-vdW": -1.5, "RPBE": -0.95, "range": "1.18 eV, 75% of their mean size (0.63 eV without RPBE)", "signs": "agree"}, "in_rev-vdW-DF2": {"bonded": "Ni to 3 Ni and 2 Si; C to 1 Ni (×5); C to 2 Ni", "bonded_on_the_clean_face": "Ni to 1 Si; C to 1 Si", "bonds_to_the_slab_Å": {"Ni1–Si(s)": [2.18, 2.48], "Ni1–Ni(l)": [2.42, 2.68], "Ni1–Ni(s)": [2.7], "C2–Ni(l)": [2.17], "C5–Ni(l)": [2.08], "C7–Ni(l)": [2.12, 2.15], "C10–Ni(l)": [2.06], "C12–Ni(l)": [2.04], "C18–Ni(l)": [2.16]}, "own_bonds_Å": {"Ni1–C2": 2.25, "C2–C5": 1.44, "C5–C7": 1.44, "C10–C12": 1.45, "Ni1–C14": 2.14, "C12–C14": 1.46, "Ni1–C16": 2.23, "C14–C16": 1.43, "C10–C18": 1.44, "C16–C18": 1.48}, "bader_charge_e": -0.72, "bader_charges_e": {"Ni1": 0.09, "C2": -0.24, "C5": -0.1, "C7": -0.21, "C10": -0.12, "C12": -0.13, "C14": -0.13, "C16": -0.11, "C18": -0.15}, "work_function_eV": {"the_layer_alone": 4.85, "with_it": 4.01}, "wavenumbers_cm-1": "75 79 112 121 129 147 172 184 192 223 302 320 325 353 424 452 569 575 618 675 696 711 721 748 769 829 843 847 865 919 934 943 956 993 995 1016 1043 1171 1189 1208 1256 1292 1324 1344 1362 1385 1421 2795 2828 2828 3027 3037 3044 3073 3087 3097 3111", "structure_Å": "Ni1 0.00 0.00 1.40; C2 1.79 -0.19 2.76; H3 1.20 0.35 3.51; H4 2.84 0.17 2.76; C5 1.66 -1.63 2.72; H6 0.72 -2.08 3.05; C7 2.76 -2.53 2.46; H8 2.62 -3.55 2.90; H9 3.76 -2.13 2.61; C10 -3.42 0.95 2.53; H11 -4.49 1.10 2.68; C12 -2.73 -0.28 2.89; H13 -3.22 -1.09 3.43; C14 -1.33 0.05 3.07; H15 -0.69 -0.55 3.72; C16 -1.13 1.41 2.71; H17 -0.27 2.04 2.98; C18 -2.44 1.99 2.36; H19 -2.65 3.06 2.60; Si(s) 1.07 -0.30 -0.82; Ni(s) -0.70 -1.88 -0.41; Si(s) -1.32 0.49 -0.26; Ni(l) 1.88 -1.76 0.66; Ni(l) 2.23 0.77 0.87; Ni(l) 2.66 -4.02 0.94; Ni(l) -3.33 1.35 0.51; Ni(l) -2.61 -0.96 0.97"}, "notes": ["Ni(CH2CHCH2)(Cp)* is bound differently on the clean face (Ni to 1 Si; C to 1 Si), so the two faces' values are of unlike states."], "doubts": ["Some of these results are doubtful; see the notes after them."], "notes_on_the_results": {"doubts": ["In rev-vdW-DF2 2 of 7 starts of Ni(CH2CHCH2)(Cp)* didn't stay as they were. The lowest of those became Ni(Cp)* + CH2CHCH2*, 0.56 eV below the given state, which may be short-lived."]}, "run_times": ["a search for a fragment's layers with the learned potential PET-MAD (117 atoms): 2,787 s on 16 vCPUs (AMD EPYC).", "anneals by molecular dynamics, and relaxations with a learned potential, and not DFT (99 atoms): 106 s on one shared H100.", "relaxations with a learned potential, and not DFT, 2 runs (99 to 118 atoms): 1 to 18 s each on one shared H100.", "rev-vdW-DF2 relaxation of a slab in our DFT code, 12 runs (99 to 118 atoms): 80 to 605 s each on 16 vCPUs (AMD EPYC, Intel Xeon).", "rev-vdW-DF2 single point on a slab in our DFT code, with a search for lower electronic states, 3 runs (99 to 118 atoms): 52 to 388 s each on 16 vCPUs (AMD EPYC, Intel Xeon).", "a search for a fragment's poses with the learned potential PET-MAD (118 atoms): 1,524 s on 16 vCPUs (Intel Xeon).", "r²SCAN+rVV10 single point on a slab in our DFT code, with a search for lower electronic states, 3 runs (99 to 118 atoms): 136 to 349 s each on 16 vCPUs (AMD EPYC, Intel Xeon).", "optB88-vdW single point on a slab in our DFT code, with a search for lower electronic states, 2 runs (99 to 118 atoms): 61 to 100 s each on 16 vCPUs (AMD EPYC, Intel Xeon).", "RPBE single point on a slab in our DFT code, with a search for lower electronic states, 2 runs (99 to 118 atoms): 51 to 71 s each on 16 vCPUs (AMD EPYC, Intel Xeon).", "rev-vdW-DF2 force constants of an adsorbate by finite differences in our DFT code, 4 runs (118 atoms): 533 to 1,629 s each on 16 vCPUs (AMD EPYC, Intel Xeon).", "r²SCAN+rVV10 single point on a slab in our DFT code, with a search for lower electronic states (118 atoms): 320 s on 32 vCPUs (AMD EPYC)."]}